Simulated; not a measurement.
{"film": "amorphous InGaZnO₄ of low density (4.75 g/cm³)", "defect": "one added H", "method": "Plane-wave PAW DFT in VASP 6.6.1, with the potentials In_d, Ga_d_GW, Zn, O and H, at 450 eV, in a periodic amorphous cell of about 72 metal atoms, made self-consistent at the one k-point (¼, ¼, ¼). Each run begins with a rough one in PBEsol, which in a charged cell gives a BRMIX warning, as it starts from neutral atoms. Every run is a single point at a structure that r²SCAN relaxed in our DFT code, in a cell that a learned potential had quenched. A defect's structure is a minimum from a search about one site. It needn't be the lowest there, nor its charge the stable one. The cell has one defect for about 100 O, and a uniform background cancels any charge. Its O are matched to the perfect film's by the least movement, which also names any vacant site, and a distance from the defect is from the nearest of that site and its H. r²SCAN and LAK are meta-GGAs, and HSE06 is a screened hybrid. A quadrupole coupling, as NMR sees it, is C_Q = eQV_zz/h, where V_zz is the largest principal value in size of the electric field gradient at the nucleus, with the atoms at rest and no spin. η is that tensor's asymmetry, from 0 to 1, and near 1 the sign of C_Q means little. Q is 2.85783 for ²H, −25.58 for ¹⁷O, 772 for ¹¹⁵In, 107 for ⁷¹Ga and 122 for ⁶⁷Zn, in mb (Pyykkö, Mol. Phys. 116, 1328, 2018), the last good to 8%. The cores are frozen, so their polarisation is left out. The atoms described are any H, any hydroxyl's O, the nearest metal to any H on metal and, where electrons are trapped, the nearby metal or pair of metals whose spheres gain most s electrons in r²SCAN. Beside an H, those must also match the metals that hold the electrons in our DFT code. If that leaves no O or no metal, the most changed one is added, which is that within 4 Å whose 1s level the defect moves most, up or down. In, Ga and Zn count as bonded to O within 2.65, 2.35 and 2.5 Å, and to H within 2.45, 2.2 and 2.25, and H to O within 1.3.", "film's_making": "The film is modelled by 8 cubic, periodic and stoichiometric cells of 168 atoms, with no surface and no hydrogen of their own. A learned potential cooled each from a melt, at 10 K/ps from 1,900 to 700 K, in a swollen box that it then released, which left it less dense, with wider voids. r²SCAN relaxed the cells to zero pressure, though a cube keeps a shear stress of about 1 GPa, and aged them: it put a vacancy (neutral, and +2) or a proton at each O, or a hydride beside each metal atom, relaxed, undid that and relaxed again, and kept any form that was over 0.04 eV lower with no O–O or metal–metal bond. A wider search can still find lower ones. A sputtered or ALD film isn't made so, and its structure may differ.", "known_errors": "Against PySCF's r²SCAN with all electrons in 11 small molecules, the gradients at In, Ga and Zn were on average 10 to 12% too small with the usual potentials, and 2 to 4% with semicore ones, which free the next s and p shells. With either they were about 4% too small at O, and 3% too large at H. In four cells of amorphous InGaZnO₄, semicore potentials raised In's by 10%, Ga's by 9% and Zn's by 4%. No value here is corrected for that. In five defects' cells with the usual potentials, a cutoff of 600 eV or four k-points moved an element's in r²SCAN by under 1% on average. No larger cell was tried, and no second code has repeated a film.", "lab_check": "Against seven measured couplings of Zn, Ga and O in crystalline oxides and hydroxides, r²SCAN's median miss was 20%, which misses our bar of 15%, LAK's 20% and HSE06's 18%. r²SCAN's were 20 to 26% too small at three Ga, 43% at the one Zn, and up to 17% too large at three O. With semicore potentials, which we tried afterwards, its median miss was 18%. We found none at In or H, or in a film.", "series": "Quadrupole couplings: added H atoms in amorphous InGaZnO₄ of low density (4.75 g/cm³)", "cell": {"name": "cell 1, site 164", "atoms_with_no_defect": "In24 Ga24 Zn24 O96", "side_Å": 13.92, "film's_density_g/cm³": 4.75}, "charge": "−1", "hydrogen_is": "H on metal", "atoms_within_4_Å_of_the_defect_or_described_below,_by_their_numbers_in_this_cell,_xyz_in_Å": "H 168: 0.00 0.00 0.00; Ga 36: -0.15 0.79 1.34; Zn 57: -2.36 -0.06 -0.13; O 164: -0.04 -0.97 -2.47; O 150: -1.88 1.68 1.04; O 99: -1.99 -1.78 0.62; O 95: 1.21 1.96 1.58; O 93: -0.67 -0.25 2.78; O 80: -2.14 1.24 -1.58; O 165: 2.22 -1.63 1.78; Ga 28: -1.76 2.72 -0.56; Zn 53: 0.56 -1.67 2.87; Zn 64: 2.06 2.84 0.10; In 5: -1.22 0.58 -3.29; Zn 54: 1.67 -1.16 -3.25; O 85: -0.25 3.70 -1.06; Ga 37: -1.32 -2.24 -2.87; Zn 63: -2.51 -1.61 2.49; O 86: 2.41 2.51 -1.76; O 73: -1.06 -3.50 -1.56", "about_this_form": ["This form came from a search for H on metal, which usually isn't the lowest at this charge: in r²SCAN a hydroxyl beside a metal–metal bond is often lower."], "nuclei": [{"nucleus": "²H of atom 168", "is": "an H on metal", "neighbours_(and_how_many_O_each_metal_has)": "Ga at 1.56 Å (3 O); nearest O at 2.65 and 2.73 Å", "C_Q_MHz": {"r²SCAN": 0.069, "LAK": 0.072, "HSE06": 0.069}, "η": {"r²SCAN": 0.1, "LAK": 0.09, "HSE06": 0.1}}, {"nucleus": "¹⁷O of atom 93", "is": "the most changed O within 4 Å", "neighbours_(and_how_many_O_each_metal_has)": "Ga at 1.86 Å (3 O), Zn at 1.88 Å (4 O), In at 2.23 Å (6 O), Zn at 2.31 Å (5 O)", "from_the_defect_Å": 2.87, "in_the_perfect_film": "Ga at 1.87 Å (4 O), Zn at 1.89 Å (4 O), Zn at 2.17 Å (4 O), In at 2.23 Å (6 O)", "moved_from_there_Å": 0.23, "in_the_perfect_film_in_r²SCAN": {"C_Q_MHz": 3.28, "η": 0.44}, "C_Q_MHz": {"r²SCAN": 3.73, "LAK": 3.52, "HSE06": 3.91}, "η": {"r²SCAN": 0.34, "LAK": 0.33, "HSE06": 0.37}}, {"nucleus": "⁷¹Ga of atom 36", "is": "the nearest metal to an H on metal", "neighbours": "O at 1.80, 1.86 and 1.97 Å; H at 1.56 Å; nearest metal Zn at 2.78 Å", "from_the_defect_Å": 1.56, "in_the_perfect_film": "O at 1.80, 1.87, 1.89 and 1.92 Å; nearest metal Zn at 2.71 Å", "moved_from_there_Å": 1.28, "in_the_perfect_film_in_r²SCAN": {"C_Q_MHz": -21.5, "η": 0.38}, "C_Q_MHz": {"r²SCAN": 28.6, "LAK": 28.6, "HSE06": 29.6}, "η": {"r²SCAN": 0.54, "LAK": 0.53, "HSE06": 0.53}}], "other_atoms_within_4_Å": {"columns": "the atom (and its neighbours), its distance from the defect in Å, C_Q in MHz in the perfect film in r²SCAN, the same here in r²SCAN, LAK and HSE06, and η here in r²SCAN", "rows": ["Zn 57 (4 O) 2.36 -25.5 -27.6 -28.0 -28.8 0.72", "O 164 (InGaZn) 2.65 3.68 4.02 3.82 4.09 0.45", "O 150 (InGa2Zn) 2.73 -1.82 2.51 2.36 2.66 0.49", "O 99 (GaZn2) 2.74 5.17 5.58 5.27 5.70 0.63", "O 95 (GaZn2) 2.79 -5.26 4.05 3.73 4.23 0.62", "O 80 (InGaZn) 2.93 4.46 4.27 3.87 4.42 0.34", "O 165 (InGaZn) 3.28 4.14 4.16 3.92 4.27 0.29", "Ga 28 (4 O) 3.29 -21.7 -18.3 -18.2 -19.0 0.63", "Zn 53 (4 O) 3.37 27.7 -24.5 -24.7 -25.5 0.44", "Zn 64 (4 O) 3.51 -15.9 -19.1 -19.2 -20.1 0.51", "In 5 (5 O) 3.56 331 339 334 356 0.28", "Zn 54 (4 O) 3.83 24.1 24.1 24.5 24.8 0.68", "O 85 (InGaZn) 3.86 -4.40 -4.24 -4.09 -4.40 0.41", "Ga 37 (4 O) 3.87 17.0 16.8 16.8 17.4 0.25", "Zn 63 (5 O, was 4 O) 3.89 48.1 25.1 25.6 25.4 0.46", "O 86 (InZn2) 3.89 4.72 4.49 4.02 4.69 0.68", "O 73 (Ga2Zn) 3.98 4.86 4.97 4.60 5.14 0.31"]}, "run_times": ["r²SCAN ground state, with core levels and field gradients, in VASP, 2 runs (168 to 169 atoms): 685 to 1,039 s each on 16 vCPUs (AMD EPYC).", "LAK ground state, with core levels and field gradients, in VASP (169 atoms): 999 s on 16 vCPUs (AMD EPYC).", "HSE06 ground state, with core levels and field gradients, in VASP (169 atoms): 4,982 s on 16 vCPUs (Intel Xeon)."]}